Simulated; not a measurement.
{"formula": "TcO3F", "space_group": "P2_1/c", "property": "relaxed structure and formation energy", "method": {"name": "r²SCAN+rVV10", "program": "dft", "known_error": "On layered crystals in our tests, it missed measured formation enthalpies by 0.08 eV per atom and volumes by 1.9% on average. Its competing phases and elements may have used any of our builds. Put on one zero, their energies agreed within 0.13 meV per atom in nine of ten, but about one magnetic run in fifty ended in another state."}, "notes": ["A learned potential took the relaxation's first steps, and DFT finished it. No distortion of lower symmetry was looked for, except any that an order of spins or orbitals brings, so the crystal may be unstable against one.", "The hull is built from a list of measured and predicted phases of these elements, in the same method. Most of those were relaxed by a learned potential and then loosely by DFT, which in a few left the potential's cell as it was.", "In our tests the cohesive energies of 22 transition metals missed by 0.4 eV per atom on average, and a compound carries its elements' errors in proportion.", "The density takes Tc's mass number as 98.", "A label such as O1 counts that element's sites, in the structure's order.", "The formation energy is relative to hcp Tc, O₂ molecules and F₂ molecules.", "Technetium has no stable isotope, so this crystal is radioactive.", "The gap in r²SCAN+rVV10 is typically 20 to 30% too narrow, by our tests."], "values": {"formation_energy_eV_per_atom": -1.611, "energy_above_hull_meV_per_atom": 0, "cohesive_energy_eV_per_atom": 4.83, "band_gap_eV": 2.88, "gap_is_direct": false, "least_direct_gap_eV": 2.97, "density_g_per_cm3": 4.21, "volume_Å3_per_atom": 13.0, "magnetic_order": "none", "dimensions_of_bonding": 2, "is_polar": false, "nearest_neighbours_Å": {"Tc–O": 1.66, "Tc–F": 2.02}, "neighbours": {"Tc": "4 O (3 at 1.66 to 1.73 and 1 at 2.25 Å) and 2 F at 2.02 and 2.17 Å [TcO₄F₂ octahedron, uneven bonds, angles 69 to 106°]", "O1": "2 Tc at 1.73 and 2.25 Å (139° apart)", "O2": "1 Tc at 1.66 Å", "O3": "1 Tc at 1.67 Å", "F": "2 Tc at 2.02 and 2.17 Å (111° apart)"}, "shortest_distances_of_other_pairs_Å": {"Tc–Tc": 3.46}, "lowest_mixture_of_other_formulas": [{"formula": "Tc2O7", "space_group": "Pbca", "share_of_atoms": 0.6, "formation_energy_eV_per_atom": -1.387, "structure_is_from": "the Materials Project"}, {"formula": "TcO2F3", "space_group": "P2_1/c", "share_of_atoms": 0.4, "formation_energy_eV_per_atom": -1.927, "structure_is_by_analogy": true}], "energy_above_that_mixture_meV_per_atom": -9}, "measured": ["Measured at 158 K: a = 5.689 Å, b = 5.069 Å, c = 9.305 Å and β = 93.21° (Supeł et al., Inorganic Chemistry, 2007; COD 4339756). The relaxed volume is 3.0% smaller. In the measured cell, the relaxed fractional coordinates put every atom within 0.05 Å of its measured place.", "Measured: volume 13.40 Å³/atom (158 K, diffraction)."], "structure": {"cell": {"a": 5.683, "b": 4.994, "c": 9.182, "beta": 93.9}, "sites": [["Tc", "4e", 0.1785, 0.0761, 0.3603], ["O", "4e", 0.0408, 0.215, 0.2049], ["O", "4e", 0.2923, 0.1607, 0.9512], ["O", "4e", 0.4092, 0.5928, 0.8053], ["F", "4e", 0.1579, 0.6388, 0.0455]], "relaxed_in": "r²SCAN+rVV10", "before_relaxation": {"source": "a measured one from the Crystallography Open Database", "space_group": "P2_1/c", "cell": {"a": 5.689, "b": 5.069, "c": 9.305, "beta": 93.21}, "sites": [["Tc", "4e", 0.1741, 0.0798, 0.3619], ["O", "4e", 0.0445, 0.2189, 0.2062], ["O", "4e", 0.2938, 0.1598, 0.9496], ["O", "4e", 0.4037, 0.593, 0.8081], ["F", "4e", 0.1566, 0.6374, 0.0454]]}}, "notes_on_the_results": {"notes": ["Through its 4 O and 2 F, Tc shares an edge with 1 Tc, and corners with 2 Tc (Tc–O–Tc 139°).", "The strongest bonds, judged by their lengths, form layers, and the shortest contact between those is O–O at 2.91 Å.", "Another structure of this formula, one built by analogy with a form of ReO₃Cl, in space group P2_1/c too but with its atoms arranged differently, lies 17 meV per atom above the crystal.", "No moments survive from a start with parallel spins.", "The band gap is indirect, from Γ to a point near k = (0.4, 0, 0.35). The least direct gap lies at a point near k = (0.32, 0.13, −0.53). Here k is in the reciprocal axes of the conventional cell."]}, "run_times": {"relaxation_and_ground_state": ["r²SCAN+rVV10 single point (20 atoms, 36 k-points, spin-polarised): 6 s on 16 vCPUs (AMD EPYC).", "r²SCAN+rVV10 relaxation, 2 runs (20 atoms): 13 s (150 k-points, 2 steps) and 17 s (36 k-points, 11 steps) on 16 vCPUs (AMD EPYC).", "r²SCAN+rVV10 single point with band energies, 3 runs (20 atoms, 36 k-points): from 5 s (bands at 25 k-points) to 9 s (bands at 92 k-points) on 16 vCPUs (AMD EPYC), summing to 21 s.", "Together these used 15 vCPU-minutes."]}}